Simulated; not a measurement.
{"formula": "FePt", "space_group": "P4/mmm", "property": "vacancy", "of": {"defect": "Pt vacancy", "charge": 0}, "method": {"name": "r²SCAN supercell, relaxed in a fixed cell", "program": "dft", "known_error": "In 25 pure metals the vacancy's energy was 0.3 eV from the measured one on average and up to 1.1 eV off; no alloy or metallic compound was checked, and of magnetic compounds only two oxides, whose O vacancies were 0.3 and 0.9 eV too high."}, "notes": ["It is in a ferromagnetic supercell of 64 atoms that repeats every 10.7 Å.", "In the compound the chemical potential of Pt is at most its element's, and wherever it is lower, the vacancy costs less by as much.", "The values leave out spin–orbit coupling.", "The remaining notes are on the crystal's structure and ground state.", "r²SCAN can give a metal moments that are too large, or that the real one lacks, and can choose the wrong order."], "structure": {"cell": {"a": 2.732, "c": 3.726}, "sites": [["Fe", "1a", 0, 0, 0], ["Pt", "1d", 0.5, 0.5, 0.5]], "relaxed_in": "r²SCAN", "starting_structure": "a measured one from the Crystallography Open Database"}, "values": {"formation_energy_with_its_atom_put_in_its_element_eV": 2.2, "the_same_with_no_atom_moved_eV": 2.53, "element_as": "fcc Pt (space group Fm-3m)", "change_of_net_moment_muB": 0.3}, "ground_state": {"method": "r²SCAN", "program": "dft", "energy_above_hull_meV_per_atom": 0, "magnetic_order": "ferromagnetic"}, "notes_on_the_results": {"notes": ["Relaxing moves the nearest atoms: 8 Fe by 0.02 Å inwards on average; 4 Pt by 0.02 Å inwards on average.", "A learned potential (PET-OMat) gave DFT its first guess, and found no other low minimum by pushing the atoms around this vacancy."]}, "run_times": {"this_property": ["The learned potential PET-OMat, relaxations of a supercell with a vacancy (63 atoms, 1 defect position): 18 s on 16 vCPUs (AMD EPYC).", "r²SCAN relaxation in a fixed cell, 2 runs (16 k-points, spin-polarised): 8.7 min (64 atoms, 4 steps) and 11 min (63 atoms, 6 steps) on 16 vCPUs (Intel Xeon).", "r²SCAN single point, 2 runs (2 atoms, spin-polarised): 5 s (512 k-points) and 27 s (6,144 k-points) on 4 vCPUs (Intel Xeon).", "r²SCAN single point, 3 runs (spin-polarised): from 2.6 min (63 atoms, 16 k-points) to 36 min (63 atoms, 192 k-points) on 16 vCPUs, summing to 53 min.", "Together these used 20 vCPU-hours.", "Its runs, timed or not, include those on the perfect crystal, but not any shared ones behind its element's energy."]}}